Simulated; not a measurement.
{"formula": "WSe2", "space_group": "P6_3/mmc", "property": "point defect", "of": {"defect": "interstitial Co"}, "method": {"name": "r²SCAN+rVV10 supercell at one k-point, searched from several starting structures in PBEsol, corrected for its size, and set against HSE06's band edges, with the energies of the states that are stable or nearly so from a larger supercell of 114 atoms", "program": "VASP 6.6.1, with our DFT code for the band edges and the permittivity, and pydefect 0.10.1 for the correction", "known_error": "Twenty-nine levels of Ti to Cu, nearly all in tetrahedral semiconductors, were 0.2 eV from measured ones on average, but both in gaps of over 3.5 eV were 0.8 too high; formation energies were 0.5 eV off for Schottky and Frenkel pairs, nearly all in halides, and a like calculation of neutral oxygen vacancies was 0.8 eV off; those tests had no larger supercell."}, "notes": ["Charges from +3 to −1 were calculated, in a supercell of 54 atoms whose images lie 9.9 Å apart. There, at one mean-value k-point, away from Γ, VASP relaxed 30 defect structures with PBEsol, and then, with r²SCAN+rVV10, the best at each charge that the defect held. A relaxation stops, often at its first step in the second functional, once it is predicted to gain under 4 meV more in the first or 8 meV in the second, and that gain is counted. One that runs out of steps may have up to 50 meV left. The size correction (after Kumagai and Oba) uses a static permittivity of 6.4 to 14.6 by axis.", "Where Co has a partly filled d or f shell, its levels are less sure, since r²SCAN misplaces such a shell.", "The remaining notes are on the crystal's structure and ground state.", "The gap in r²SCAN+rVV10 is typically 20 to 30% too narrow, by our tests."], "caution": "Some of these results are doubtful; see the notes after them.", "structure": {"cell": {"a": 3.3, "c": 13.149}, "sites": [["W", "2c", "1/3", "2/3", 0.25], ["Se", "4f", "1/3", "2/3", 0.6233]], "relaxed_in": "r²SCAN+rVV10", "starting_structure": "a measured one from the Crystallography Open Database"}, "values": {"host_band_gap_eV": 1.5, "stable_charges": [1, 0, -1], "transition_levels": [{"charges": "+1/0", "above_valence_band_eV": 0.77, "below_conduction_band_eV": 0.73}, {"charges": "0/-1", "above_valence_band_eV": 0.94, "below_conduction_band_eV": 0.56}], "formation_energy_with_fermi_level_at_valence_band_top_eV": {"+2": 1.53, "+1": 1.38, "0": 2.15, "-1": 3.09}, "formation_energy_with_fermi_level_in_mid_gap_eV": 2.13, "growth_for_these_energies": {"favours_the_defect": "most", "chemical_potentials_from_elements_at_0_K_eV": {"Co": 0.0}, "in_equilibrium_with": ["elemental Co"]}, "unpaired_electrons": {"+1": 2, "0": 1, "-1": 0}, "capture_of_a_carrier": {"charge_before": 0, "captures": "hole", "zero_phonon_line_eV": 0.77, "relaxation_energy_eV": 0.17, "mean_phonon_energy_meV": 29, "huang_rhys_factor": 6.0, "classical_barrier_to_nonradiative_capture_eV": 0.51, "emission_peak_if_radiative_eV": 0.6, "emission_width_at_300_K_eV": 0.23}}, "ground_state": {"method": "r²SCAN+rVV10", "program": "our DFT code", "energy_above_hull_meV_per_atom": 0, "magnetic_order": "none"}, "notes_on_the_results": {"notes": ["Aligned by the mean electrostatic potential, HSE06's valence-band top lies 0.18 eV below r²SCAN+rVV10's, and its conduction-band bottom 0.20 eV above r²SCAN+rVV10's, whose gap is 1.12 eV with the supercell's settings. These values leave out spin–orbit coupling, which narrows the ground state's gap by 0.08 eV. Unless it is said below, a deep level stays put while those edges move, so its depth changes by that edge's shift.", "With r²SCAN+rVV10, VASP also relaxed the states that are stable or nearly so in a larger supercell, of 114 atoms whose images lie 14.4 Å apart, and corrected them likewise. That changed their energies by +0.16 eV at +2, +0.04 eV at +1, −0.01 eV at 0 and −0.01 eV at −1. The results include those changes, while the structures, the relaxation that follows a capture and any other state's energy are the first cell's. Counting from the valence-band top, the first cell alone gave (+1/0) at 0.82 eV; (0/−1) at 0.94 eV.", "At a charge of +1, with two unpaired electrons and 81% of the atoms' spin on one Co, it has 4 Se at 2.26 to 2.32 Å. At a charge of 0, with one unpaired electron and 69% of the atoms' spin on one Co, it has 4 Se at 2.23 Å. At a charge of −1, it has 4 Se at 2.22 Å and 1 W at 2.63 Å.", "At a charge of 0 the defect can capture a hole from the valence-band top, which frees 0.77 eV. The atoms then move, by 1.7 amu^½ Å in mass-weighted distance, and give 0.17 eV to phonons, so the emission peaks at 0.60 eV. By the forces that set off that motion, the phonons' mean energy is 29 meV, and so the Huang–Rhys factor is 6.0. That makes the band 0.17 eV wide at half its height in the cold, and 0.23 eV at 300 K. The two states' parabolas cross 0.51 eV up, which is the classical barrier to capture without light. Any error in HSE06's gap passes into these energies. Stiff modes rule the phonons' mean energy, so the Huang–Rhys factor is a lower bound. This isn't the light of a transition within Co's own d or f shells, which wasn't calculated. In our tests in GaN, this method's emission peaks were 0.15 to 0.9 eV too low.", "With the Fermi level at the valence-band top, the formation energy is 2.97 eV at a charge of +3. By these runs that charge is never stable, and in a larger cell the defect may not keep it.", "The charge 0 is stable by only 0.08 eV, which is within this method's error, so it may not be stable at all. Only its likeliest places were calculated, so a lower one may have been missed. Only the nearest neighbours are listed, so longer bonds may be left out.", "The functionals r²SCAN+rVV10 and HSE06 agree that this defect can turn positive (a donor level), but not on whether it can also turn negative (an acceptor level): in r²SCAN+rVV10 it is stable at a charge of +1, 0 and −1; in HSE06 at +1 and 0. A level counts here however deep it is, and needn't dope the crystal. The one level that can be compared is (+1/0): r²SCAN+rVV10 and HSE06 put it 51% and 82% of the way up their gaps, and differ by 31% of the gap. These results aren't independent: the hybrid starts from r²SCAN+rVV10's structures and spins and tries no other charge, and r²SCAN+rVV10 takes HSE06's band edges. The defect wasn't calculated in DD-RSH-CAM.", "Across a series of dopants between the atoms in this crystal, r²SCAN+rVV10, HSE06 and DD-RSH-CAM mostly agree on the trend of the levels that all three give as values. Among 8 dopants, 18 pairs of those levels have the same charges and lie at least 5% of the gap apart in some functional, and all three put 17 of these pairs in the same order. That leaves out any level that one of them doesn't settle, on which they may agree less. On whether a dopant can turn positive, negative, both or neither anywhere in the gap, they agree for 10 of the 11 whose stable charges all three give."]}, "run_times": {"this_property": ["Our DFT code, r²SCAN single point, 2 runs (6 atoms): 4 s (363 k-points) and 6 s (98 k-points) on 4 vCPUs.", "Our DFT code, r²SCAN single point with band energies, 3 runs (6 atoms): from 4 s (98 k-points, bands at 27 k-points) to 15 s (243 k-points, bands at 4 k-points) on 4 vCPUs, summing to 28 s.", "Our DFT code, HSE06 single point with band energies (6 atoms, 128 k-points, bands at 3 k-points): 21 s on 16 vCPUs (AMD EPYC).", "Our DFT code, r²SCAN DFPT Γ-point phonons, permittivity and Born charges with their ground state (6 atoms, 128 k-points, further k-points of its own for the field's response): 44 s on 4 vCPUs (AMD EPYC 9R45).", "pydefect, finite-size charge corrections, 37 runs: 1 to 4 s each on 4 vCPUs (AMD EPYC), summing to 83 s.", "Its runs, timed or not, include those on the perfect crystal, and any on an element, but not those behind its hull of competing phases."]}}